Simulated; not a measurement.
{"formula": "Ti2Zn5Si", "space_group": "Pbam", "property": "electric field gradients and quadrupole couplings", "method": {"name": "r²SCAN", "program": "dft", "known_error": "In our tests on 74 crystals, 83 quadrupole couplings of various elements lay typically 10% from the measured ones, and within 25% four times in five, though small ones can be far off."}, "notes": ["The gradients are for atoms at rest. Vzz is the tensor's principal value of largest size. A coupling is the size of eQVzz/h, for the isotope's tabulated quadrupole moment Q (Stone, IAEA, INDC(NDS)-0833, 2021). A site's number counts its element's sites in the structure's order."], "caution": "Some of these results are doubtful; see the notes after them.", "values": {"sites": {"Ti": {"Vzz_1e21_V_per_m2": 0.86, "asymmetry": 0.21, "isotope": "49Ti", "quadrupole_coupling_size_MHz": 5.12, "highest_NQR_line_MHz": 1.09}, "Zn1": {"Vzz_1e21_V_per_m2": 4.64, "asymmetry": 0.08, "Vzz_axis": "at 46° to its shortest bond (to Zn)", "isotope": "67Zn", "quadrupole_coupling_size_MHz": 13.7, "highest_NQR_line_MHz": 4.1}, "Zn2": {"Vzz_1e21_V_per_m2": 4.12, "asymmetry": 0.28, "Vzz_axis": "along c", "isotope": "67Zn", "quadrupole_coupling_size_MHz": 12.2, "highest_NQR_line_MHz": 3.59}, "Zn3": {"Vzz_1e21_V_per_m2": 3.77, "asymmetry": 0.04, "Vzz_axis": "at 46° to its shortest bond (to Zn)", "isotope": "67Zn", "quadrupole_coupling_size_MHz": 11.1, "highest_NQR_line_MHz": 3.33}, "Si": {"Vzz_1e21_V_per_m2": 6.22, "asymmetry": 0.13}}}, "structure": {"cell": {"a": 5.495, "b": 10.989, "c": 3.78}, "sites": [["Ti", "4g", 0.2222, 0.3848, 0], ["Zn", "2b", 0, 0, 0.5], ["Zn", "4g", 0.2241, 0.1331, 0], ["Zn", "4h", 0.0224, 0.753, 0.5], ["Si", "2d", 0, 0.5, 0.5]], "relaxed_in": "r²SCAN", "starting_structure": "a guess, made by putting other elements into another crystal's structure, and relaxing or resizing it with learned potentials"}, "ground_state": {"method": "r²SCAN", "program": "dft", "energy_above_hull_meV_per_atom": 0, "magnetic_order": "none"}, "notes_on_the_results": {"notes": ["At Ti and Si, a coarser mesh of k-points may change the gradient by up to a quarter, or by 0.04 × 10²¹ V/m² where it is small."]}, "run_times": {"this_property": ["r²SCAN single point with electric field gradients, 2 runs (16 atoms): 17 s (420 k-points) and 24 s (768 k-points) on 16 vCPUs (AMD EPYC)."]}}